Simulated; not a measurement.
{"material": "amorphous SiO₂/largely crystalline HfO₂ with an oxide layer of 75% Te and 25% Ga", "family": "dipole layers between amorphous silica and largely crystalline hafnia", "design": {"dopant": "Ga", "codopant": "Te", "share": 75}, "added_cations_1e14_per_cm2": {"Ga": 1.81, "Te": 5.44}, "method": "Learned potentials made this structure. NEP89 quenched the two films, and PET-MAD relaxed them, and then, with every mass set to 25 u, melted the middle of the stack at 5000 K, held it at 3200 K for 4.5 ps, cooled it to 1400 K in 9 ps and then to 100 K, and relaxed it. r²SCAN at 500 eV (PAW, Γ point, dipole correction) then relaxed it for up to 12 steps, towards 0.12 eV/Å. Atoms tagged 0 stayed where the potentials put them, and those tagged 2 moved as one body. The undoped stacks' and crystalline oxides' values were calculated beforehand in the DFT code, with the same PAW files. A threshold shift is the vacuum step of a blank, which is the same stack with a layer of HfO₂, less this stack's.", "check_against_measurements": "This method missed its check: for six elements, differences between mean shifts were 0.32 V off, where 0.25 was allowed and predicting no change gives 0.44. That supports a large change's direction, and not its size. The other quantities are unchecked. No measured shift was compared for Ga. No measured shift was compared for Te.", "limits": "There is no silicon channel, gate metal or fixed charge, and the layer was put at the interface by hand. The potentials have no explicit long-range electrostatics. PET-MAD's energies favour large dipoles more than r²SCAN's do, so it probably exaggerates differences between layers. The slab's free faces can set its gap. The melt's height is fixed by an assumed volume for each oxide, which the added thickness mostly repeats.", "note": "This is one small glass. Its step scatters from glass to glass by 0.6 to 1.2 V, depending on the layer, so only the mean of many is a prediction. A state's shares are as the DFT code divides it among the atoms, and another division would give other shares.", "zero_of_the_shifts": "The blank only adds HfO₂ to HfO₂, which should shift nothing, yet its vacuum step lies 0.26 ± 0.05 V from that of the stack with no layer, for an unknown cause. So the zero of these shifts is unsure by about that much, and those from the blank were mostly more negative than the measured ones.", "threshold_shift_of_all_cells_V": {"mean": -0.64, "standard_error": 0.068, "cells": 127, "mean_from_the_stack_with_no_layer": -0.374}, "r2SCAN": {"vacuum_step_hafnia_less_silica_eV": -1.064, "slab_gap_eV": 2.906, "highest_filled_state_shares": {"O": 0.77, "Si": 0.01, "Hf": 0.01, "Te": 0.2, "Ga": 0.01}, "lowest_empty_state_shares": {"O": 0.42, "Si": 0.0, "Hf": 0.03, "Te": 0.54, "Ga": 0.01}, "threshold_shift_V": -0.639, "largest_force_left_eV_per_angstrom": 0.065, "dopants": {"Ga": {"effective_coordination_number": 4.41, "oxygen_bond_angstrom": 1.901, "share_of_its_oxygens_on_Si": 0.22, "share_of_its_oxygens_on_Hf": 0.56}, "Te": {"effective_coordination_number": 3.08, "oxygen_bond_angstrom": 1.895, "share_of_its_oxygens_on_Si": 0.28, "share_of_its_oxygens_on_Hf": 0.56}}, "Si_O_Si_bridges": 43, "oxygens_on_one_Si": 10, "O_O_bonds": 0}, "structure_from_the_learned_potentials": {"cell_angstrom": [10.5, 10.5, 30.0], "elements": "O O O O O Si Si Si Si O Si Si O O O O O O O O Si Si O O Si Si O O O O Si O O Si Si O O Si O O Si Si Si Si O Si O O O O O O Si Si O O O Si O O O O O Si O O O O O Si O O Hf O Hf Hf Hf Hf O O O O O O O O O O O Hf O O O O O O O O O O O O O O Hf Hf Hf O O O O O Hf Hf Hf O O O O O Hf Hf Hf Hf Hf Hf O Hf O Hf Hf O O O O O Hf Hf O O Hf O O O O Te O Te O Ga O O Ga O Te O Te O O O Te O O O O Te O", "tags": "01101001111001001110010101100011110000111111101110000111000000000011100122111121112121122122212112121221121221212121121212212222112211112122211211111111111111111111111", "positions_angstrom": [[1.5, 6.109, 8.783], [9.043, 3.711, 12.997], [10.134, 9.525, 12.074], [9.453, 1.032, 5.456], [7.808, 6.356, 12.911], [4.208, 8.184, 6.461], [9.647, 2.476, 6.251], [7.245, 6.894, 11.492], [9.421, 9.057, 10.667], [4.254, 9.342, 11.138], [8.224, 4.676, 9.597], [3.072, 6.487, 8.65], [7.533, 4.379, 8.152], [9.648, 5.423, 9.485], [8.498, 3.562, 5.838], [2.8, 2.696, 7.775], [2.098, 1.646, 9.978], [0.113, 2.059, 11.59], [5.331, 9.223, 13.86], [9.347, 2.106, 7.814], [7.524, 4.675, 6.566], [9.111, 2.669, 11.766], [7.769, 8.031, 7.895], [2.731, 2.364, 12.358], [6.704, 9.218, 7.925], [0.056, 6.69, 9.078], [5.7, 7.221, 11.658], [3.265, 4.152, 5.691], [8.193, 6.123, 6.182], [9.105, 8.671, 5.655], [1.606, 2.604, 11.193], [6.493, 1.162, 15.624], [9.18, 10.498, 9.893], [5.729, 2.45, 15.043], [9.963, 10.041, 5.968], [0.976, 9.902, 5.448], [5.645, 8.907, 6.74], [2.952, 1.328, 8.64], [5.04, 1.14, 11.372], [2.718, 10.04, 16.329], [4.174, 6.684, 11.647], [4.119, 9.145, 12.789], [8.466, 3.642, 14.518], [3.992, 1.375, 12.631], [8.071, 8.217, 10.99], [2.338, 2.895, 6.219], [6.829, 3.547, 14.559], [3.603, 6.73, 10.14], [7.282, 5.671, 10.426], [3.351, 7.867, 7.814], [0.69, 3.065, 6.086], [9.98, 10.101, 7.59], [4.397, 5.188, 6.329], [5.003, 10.408, 10.204], [6.017, 9.388, 9.414], [1.508, 4.197, 11.234], [5.934, 4.643, 6.126], [2.359, 10.478, 6.063], [3.961, 5.355, 7.897], [3.424, 9.337, 5.641], [2.252, 0.192, 7.695], [2.692, 1.472, 5.468], [4.458, 0.77, 8.904], [8.807, 7.499, 6.788], [10.143, 7.243, 7.651], [4.354, 6.725, 5.714], [10.471, 7.978, 10.066], [8.462, 3.273, 10.422], [4.768, 2.091, 13.836], [9.003, 0.622, 8.371], [7.481, 0.161, 7.942], [2.66, 7.171, 15.622], [3.921, 4.956, 24.123], [5.071, 3.205, 24.548], [8.294, 8.364, 20.468], [8.006, 1.481, 20.378], [10.334, 7.002, 18.074], [6.603, 9.485, 15.446], [10.321, 3.214, 24.552], [6.728, 10.317, 20.839], [9.777, 8.717, 18.997], [1.477, 3.183, 20.866], [2.629, 3.212, 24.499], [0.768, 5.264, 18.486], [5.392, 4.956, 22.734], [1.482, 0.681, 18.555], [1.81, 7.92, 18.386], [5.39, 8.458, 22.732], [10.318, 10.213, 24.547], [3.478, 8.206, 17.141], [7.876, 10.212, 24.497], [7.918, 8.462, 22.54], [5.392, 1.459, 22.729], [6.845, 1.23, 18.623], [2.626, 10.209, 24.494], [6.797, 8.446, 19.107], [8.47, 6.073, 17.938], [2.67, 1.464, 22.539], [3.254, 0.004, 13.12], [2.668, 8.463, 22.535], [9.196, 10.284, 20.874], [5.068, 10.208, 24.544], [5.066, 6.706, 24.547], [6.832, 3.131, 20.912], [5.347, 6.952, 19.412], [1.256, 10.214, 23.021], [5.63, 10.192, 19.053], [7.919, 4.96, 22.542], [10.317, 6.71, 24.548], [3.911, 6.735, 20.666], [7.874, 6.715, 24.498], [3.404, 7.692, 12.716], [6.51, 3.208, 23.022], [2.572, 1.507, 20.283], [1.26, 3.215, 23.024], [4.28, 0.711, 20.08], [6.801, 6.725, 20.947], [7.921, 1.464, 22.541], [5.277, 9.419, 16.982], [7.878, 3.212, 24.499], [0.433, 4.861, 20.349], [3.919, 8.457, 24.12], [9.169, 8.461, 24.125], [7.758, 4.899, 20.414], [6.506, 6.708, 23.023], [9.172, 4.96, 24.126], [2.625, 6.713, 24.49], [3.924, 1.458, 24.123], [1.255, 6.699, 20.919], [8.192, 1.46, 17.055], [6.507, 10.209, 23.022], [0.141, 8.463, 22.735], [4.104, 8.745, 19.151], [4.9, 3.083, 16.339], [9.285, 6.419, 20.324], [6.278, 5.114, 18.932], [9.173, 1.463, 24.126], [2.543, 8.12, 20.389], [0.142, 1.467, 22.736], [2.67, 4.958, 22.537], [1.255, 6.712, 23.019], [8.056, 9.538, 13.811], [1.54, 10.176, 20.767], [0.14, 4.962, 22.733], [4.599, 6.626, 17.583], [9.434, 0.184, 13.411], [7.35, 7.508, 15.466], [8.846, 7.013, 14.438], [8.269, 10.1, 16.486], [2.377, 4.758, 12.788], [8.319, 1.316, 12.321], [8.792, 5.141, 15.159], [10.467, 10.364, 19.538], [4.024, 5.212, 12.235], [1.467, 5.739, 15.353], [9.307, 3.652, 20.261], [1.309, 0.642, 16.656], [2.734, 4.419, 14.655], [9.397, 1.252, 18.724], [9.095, 2.378, 15.318], [3.233, 3.643, 17.071], [1.006, 5.958, 13.539], [2.1, 2.311, 16.179], [3.258, 2.758, 18.69], [10.322, 7.262, 16.126], [7.051, 5.181, 17.102], [7.76, 3.49, 17.384]]}, "structure_after_r2SCAN": {"cell_angstrom": [10.5, 10.5, 30.0], "elements": "O O O O O Si Si Si Si O Si Si O O O O O O O O Si Si O O Si Si O O O O Si O O Si Si O O Si O O Si Si Si Si O Si O O O O O O Si Si O O O Si O O O O O Si O O O O O Si O O Hf O Hf Hf Hf Hf O O O O O O O O O O O Hf O O O O O O O O O O O O O O Hf Hf Hf O O O O O Hf Hf Hf O O O O O Hf Hf Hf Hf Hf Hf O Hf O Hf Hf O O O O O Hf Hf O O Hf O O O O Te O Te O Ga O O Ga O Te O Te O O O Te O O O O Te O", "tags": "01101001111001001110010101100011110000111111101110000111000000000011100122111121112121122122212112121221121221212121121212212222112211112122211211111111111111111111111", "positions_angstrom": [[1.5, 6.109, 8.783], [9.045, 3.704, 12.927], [10.132, 9.534, 12.067], [9.453, 1.032, 5.456], [7.814, 6.322, 12.884], [4.208, 8.184, 6.461], [9.647, 2.476, 6.251], [7.264, 6.88, 11.471], [9.442, 9.052, 10.656], [4.19, 9.33, 11.09], [8.227, 4.668, 9.594], [3.072, 6.487, 8.65], [7.533, 4.379, 8.152], [9.641, 5.436, 9.493], [8.498, 3.562, 5.838], [2.8, 2.696, 7.775], [2.111, 1.596, 9.983], [0.135, 2.066, 11.561], [5.291, 9.171, 13.823], [9.347, 2.106, 7.814], [7.524, 4.675, 6.566], [9.125, 2.641, 11.721], [7.769, 8.031, 7.895], [2.74, 2.351, 12.359], [6.704, 9.218, 7.925], [0.06, 6.694, 9.079], [5.725, 7.257, 11.624], [3.265, 4.152, 5.691], [8.193, 6.123, 6.182], [9.105, 8.671, 5.655], [1.63, 2.584, 11.168], [6.494, 1.075, 15.588], [9.185, 10.495, 9.888], [5.742, 2.382, 15.032], [9.963, 10.041, 5.968], [0.976, 9.902, 5.448], [5.645, 8.907, 6.74], [2.952, 1.328, 8.64], [5.046, 1.097, 11.383], [2.756, 9.971, 16.272], [4.222, 6.658, 11.615], [4.087, 9.108, 12.74], [8.481, 3.585, 14.441], [3.986, 1.333, 12.631], [8.106, 8.181, 10.95], [2.338, 2.895, 6.219], [6.845, 3.459, 14.507], [3.621, 6.72, 10.127], [7.264, 5.643, 10.421], [3.351, 7.867, 7.814], [0.69, 3.065, 6.086], [9.98, 10.101, 7.59], [4.397, 5.188, 6.329], [4.991, 10.393, 10.196], [6.016, 9.384, 9.413], [1.6, 4.175, 11.148], [5.934, 4.643, 6.126], [2.359, 10.478, 6.063], [3.961, 5.355, 7.897], [3.424, 9.337, 5.641], [2.252, 0.192, 7.695], [2.692, 1.472, 5.468], [4.458, 0.77, 8.904], [8.807, 7.499, 6.788], [10.143, 7.243, 7.651], [4.354, 6.725, 5.714], [10.51, 7.99, 10.058], [8.476, 3.245, 10.376], [4.75, 2.031, 13.85], [9.003, 0.622, 8.371], [7.481, 0.161, 7.942], [2.69, 7.159, 15.467], [3.884, 4.735, 24.011], [5.034, 2.984, 24.436], [8.269, 8.166, 20.361], [8.02, 1.305, 20.276], [10.339, 6.817, 17.969], [6.63, 9.402, 15.346], [10.284, 2.994, 24.44], [6.706, 10.104, 20.736], [9.78, 8.508, 18.922], [1.407, 2.97, 20.757], [2.592, 2.992, 24.387], [0.724, 5.057, 18.383], [5.354, 4.735, 22.622], [1.498, 0.529, 18.459], [1.821, 7.733, 18.26], [5.353, 8.237, 22.62], [10.28, 9.993, 24.435], [3.501, 8.105, 17.041], [7.838, 9.991, 24.385], [7.88, 8.241, 22.428], [5.355, 1.238, 22.617], [6.889, 1.04, 18.515], [2.589, 9.988, 24.382], [6.796, 8.252, 18.994], [8.452, 5.996, 17.77], [2.633, 1.244, 22.427], [3.23, -0.034, 13.101], [2.631, 8.242, 22.423], [9.177, 10.094, 20.755], [5.031, 9.987, 24.432], [5.029, 6.485, 24.435], [6.776, 2.914, 20.796], [5.32, 6.78, 19.302], [1.219, 9.993, 22.909], [5.642, 10.025, 18.956], [7.882, 4.739, 22.43], [10.28, 6.49, 24.436], [3.863, 6.51, 20.519], [7.837, 6.494, 24.386], [3.408, 7.639, 12.672], [6.472, 2.988, 22.91], [2.568, 1.328, 20.196], [1.222, 2.994, 22.912], [4.268, 0.546, 19.942], [6.752, 6.513, 20.836], [7.884, 1.243, 22.429], [5.313, 9.284, 16.9], [7.841, 2.991, 24.387], [0.371, 4.646, 20.242], [3.882, 8.236, 24.008], [9.132, 8.24, 24.013], [7.693, 4.674, 20.326], [6.468, 6.487, 22.911], [9.135, 4.74, 24.014], [2.588, 6.492, 24.378], [3.887, 1.237, 24.011], [1.206, 6.493, 20.794], [8.237, 1.363, 16.956], [6.47, 9.989, 22.91], [0.103, 8.242, 22.623], [4.111, 8.571, 19.076], [4.952, 3.017, 16.344], [9.229, 6.179, 20.204], [6.274, 4.96, 18.788], [9.136, 1.242, 24.014], [2.51, 7.9, 20.271], [0.105, 1.246, 22.624], [2.633, 4.737, 22.425], [1.217, 6.491, 22.907], [7.925, 9.532, 13.625], [1.521, 9.975, 20.652], [0.103, 4.741, 22.621], [4.552, 6.469, 17.465], [9.366, 0.13, 13.413], [7.418, 7.46, 15.401], [8.907, 6.94, 14.385], [8.381, 10.051, 16.25], [2.491, 4.676, 12.712], [8.339, 1.303, 12.292], [8.807, 5.079, 15.086], [10.468, 10.174, 19.43], [4.131, 5.167, 12.164], [1.585, 5.66, 15.252], [9.236, 3.415, 20.162], [1.363, 0.591, 16.566], [2.889, 4.407, 14.575], [9.436, 1.084, 18.604], [9.121, 2.314, 15.218], [3.292, 3.582, 17.093], [1.062, 5.821, 13.463], [2.179, 2.259, 16.179], [3.301, 2.68, 18.685], [10.349, 7.115, 16.024], [7.051, 5.065, 16.985], [7.784, 3.388, 17.286]]}, "run_times": ["melt and quench of 2 cells with the learned potential PET-MAD, 64 runs (167 atoms): 2,304 to 5,700 s each on 4 vCPUs (AMD EPYC, Intel Xeon).", "r²SCAN relaxation, 128 runs (167 atoms): 124 to 1,288 s each on 16 vCPUs (AMD EPYC, Intel Xeon).", "HSE06 single point, 3 runs (167 atoms): 437 to 602 s each on 16 vCPUs (AMD EPYC)."]}